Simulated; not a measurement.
{"material": "MgAg on β-Ga₂O₃(001)", "family": "contacts to zinc oxide and gallium oxide", "design": {"semiconductor": "beta-Ga2O3", "face": "(001)", "contact": "MgAg"}, "name": "MgAg on β-Ga₂O₃(001)", "semiconductor": "beta-Ga2O3", "semiconductor_face": "(001)", "contact": "MgAg", "contact_structure": "relaxed from COD 1509456", "contact_space_group": "Pm-3m", "spin": "none, so any magnetic order is left out", "terminating_element": null, "segregated_element": null, "method": "Periodic cells of alternating semiconductor and contact, each with two interfaces and its own orientation of the contact, which takes the strain. The learned potential PET-MAD chose each cell's endings and arrangement. The DFT code then relaxed all but the semiconductor's middle in r²SCAN (PAW, 480 eV). A barrier joins r²SCAN's Fermi level to the bulk's HSE06 band edges through the electrostatic potential in that middle. It and the interface energy are means of the cell's two interfaces. The interface energy is against the bulk semiconductor and the strained contact, whose strain energy is the learned potential's, at the chemical potentials given, which are in the middle of any range that is left free, and against the pure element for any added atoms. That with no reservoir has each cell at the potentials that favour it least, of those that the two crystals allow. A relaxation has settled once its forces are under 0.12 eV/Å and the next step promises under 0.03 eV, or once they are under 0.35 eV/Å and two steps have gained under 0.03 eV.", "check_against_measurements": {"summary": "This method failed its comparison with measurements on such contacts. Against published electron barriers of 28 contacts on ZnO and β-Ga₂O₃, it was 0.57 eV off (root mean square), and 0.28 eV too low on average. The difference between two contacts was 0.75 eV off, which is worse than the 0.25 eV of predicting none, as it makes barriers vary with the metal far more than measured ones do. Compounds and interface energies are unchecked. That comparison came before the search was made to favour stoichiometric faces, and a rerun of most of its cases was still worse than predicting none. The calculated gaps of ZnO and β-Ga₂O₃ are only 2.50 and 4.19 eV, against a measured 3.35 (as quoted in Allen's thesis, University of Canterbury, 2008) and 4.88 (as quoted by Mock et al., Physical Review B 96, 245205, 2017), so hole barriers are probably too low. So these values are this method's, and aren't known to be a real contact's.", "properties": {}}, "notes": ["every interface is clean and at 0 K; the search lets the outer 3 to 4 Å of each crystal mix, which for a reactive metal can take up most or all of the contact, as that may be only 11 Å thick", "the search is short and can miss the lowest arrangement, and the barriers have no image lowering or band bending", "the k-mesh is shifted to leave out the zone's centre, so states at a band's very edge aren't sampled; a negative barrier means that the Fermi level lies in the band, and its size is rough", "in choosing the cells, any more or less O than a stoichiometric face has was priced at whichever end of the semiconductor's range of chemical potentials favours it least"], "caution": "Some of these results are doubtful; see the notes after them.", "electron_barrier_eV": -0.0, "hole_barrier_eV": 4.19, "hse06_band_gap_eV": 4.19, "interface_energy_J_per_m2": -2.33, "interface_energy_with_no_reservoir_J_per_m2": -0.68, "values_are": "means over the cells", "cells_without_a_result": 0, "barrier_standard_error_eV": 0.14, "barrier_standard_error_is": "from the 0.27 eV by which such a contact's cells usually scatter", "chemical_potentials_against_the_elements_eV": {"Ga": -2.61, "O": -1.74, "Mg": -0.21, "Ag": -0.21}, "cells": [{"contact_face": "(111)", "contact_strains_percent": [4.8, -6.0], "area_angstrom2": 74.5, "formula": "Ag24Ga65Mg29O106", "electron_barrier_eV": -0.01, "hole_barrier_eV": 4.19, "interface_energy_J_per_m2": -2.54, "rough_electron_barriers_at_the_semiconductors_upper_and_lower_faces_from_the_field_in_its_middle_eV": [0.16, -0.17], "k_mesh": [4, 4, 1], "largest_force_eV_per_angstrom": 0.049, "relaxation_settled": true, "thickest_mixed_layer_angstrom": 3.0, "contact_atoms": 53, "contact_atoms_over_3.6_angstrom_from_the_semiconductors": 21, "structure_from_the_learned_potential": {"lattice_angstrom": [[4.557, 6.128, 0.0], [-7.596, 6.128, 0.0], [-1.7, 0.816, 37.154]], "species": ["Ag", "Ag", "Ag", "Ag", "Ag", "Mg", "Ag", "Ag", "Ag", "Mg", "Mg", "O", "Mg", "Mg", "Mg", "Mg", "Mg", "Mg", "O", "O", "O", "O", "O", "O", "O", "O", "Ga", "O", "O", "Ga", "Ga", "Ga", "O", "O", "Ga", "Ga", "Ga", "Ga", "O", "O", "O", "O", "O", "O", "O", "O", "Ga", "Ga", "Ga", "Ga", "O", "O", "O", "O", "Ga", "Ga", "Ga", "Ga", "O", "O", "O", "O", "O", "O", "O", "O", "Ga", "Ga", "Ga", "Ga", "O", "O", "O", "O", "Ga", "Ga", "Ga", "Ga", "O", "O", "O", "O", "O", "O", "O", "O", "Ga", "Ga", "Ga", "Ga", "O", "O", "O", "O", "Ga", "Ga", "Ga", "Ga", "O", "O", "O", "O", "O", "O", "O", "O", "Ga", "Ga", "Ga", "Ga", "O", "O", "O", "O", "Ga", "Ga", "Ga", "Ga", "O", "O", "O", "O", "O", "O", "O", "O", "Ga", "Ga", "Ga", "Ga", "O", "O", "O", "O", "Ga", "Ga", "Ga", "Ga", "O", "O", "O", "O", "O", "O", "O", "O", "Ga", "Ga", "Ga", "Ga", "O", "O", "O", "O", "Ga", "Ga", "Ga", "Ga", "O", "O", "O", "O", "O", "O", "O", "O", "Ga", "Ga", "Ga", "Ga", "O", "O", "Ga", "Ga", "O", "Ga", "O", "Ga", "O", "O", "O", "O", "O", "O", "O", "O", "Mg", "Mg", "Mg", "Mg", "Mg", "Mg", "Mg", "O", "Ag", "Ag", "Ag", "Mg", "Ag", "Ga", "Ag", "Ag", "Ag", "Ag", "Mg", "Mg", "Mg", "Mg", "Ag", "Ag", "Ag", "Ag", "Mg", "Mg", "Mg", "Mg", "Ag", "Ag", "Ag", "Ag", "Mg", "Mg", "Mg", "Mg"], "cartesian_positions_angstrom": [[-3.44, 2.568, -15.846], [1.4, 3.341, -15.511], [-3.404, 8.194, -15.064], [-1.186, 1.392, -14.616], [4.012, 4.864, -15.096], [-0.659, 6.824, -14.866], [-3.087, 5.516, -14.918], [-5.5, 4.427, -14.885], [-6.04, 7.067, -14.108], [-4.62, 9.373, -12.958], [-3.032, 3.204, -13.13], [-0.303, 7.137, -12.995], [0.028, 3.071, -12.873], [-1.464, 8.837, -12.694], [1.355, 6.115, -12.154], [-3.059, 11.912, -12.164], [-1.506, 5.845, -12.072], [-4.57, 5.781, -12.151], [1.483, 4.045, -11.952], [-1.54, 3.865, -11.961], [-3.018, 9.904, -11.92], [-4.523, 3.8, -11.934], [3.026, 6.233, -10.826], [-3.061, 6.25, -10.848], [-6.088, 6.189, -10.813], [-0.006, 6.082, -10.606], [1.508, 3.445, -10.175], [0.015, 2.359, -10.07], [-1.511, 8.426, -10.078], [-1.536, 3.349, -10.159], [-3.051, 9.461, -10.118], [0.023, 9.466, -10.133], [1.523, 8.421, -9.98], [-4.603, 8.48, -10.015], [-0.004, 0.47, -9.526], [1.521, 6.552, -9.442], [-1.506, 6.566, -9.441], [-4.576, 6.597, -9.52], [-3.039, 10.811, -8.86], [1.548, 4.674, -8.803], [-1.566, 4.656, -8.84], [-4.559, 4.688, -8.872], [3.055, 6.756, -8.158], [-3.045, 6.763, -8.176], [-6.083, 6.757, -8.171], [-0.008, 6.738, -8.089], [3.047, 4.832, -7.406], [-1.522, 10.975, -7.429], [-0.0, 4.836, -7.387], [-3.045, 4.828, -7.423], [-1.521, 9.046, -7.223], [-0.002, 2.918, -7.202], [-3.045, 2.913, -7.185], [-4.551, 9.041, -7.19], [-1.52, 1.948, -6.802], [-6.076, 8.074, -6.809], [-0.007, 8.084, -6.779], [-3.036, 8.072, -6.802], [-3.032, 11.327, -6.288], [-4.561, 5.196, -6.294], [1.528, 5.202, -6.276], [-1.531, 5.194, -6.283], [-0.004, 7.606, -5.039], [-1.519, 1.479, -5.053], [-3.035, 7.604, -5.054], [-6.077, 7.608, -5.057], [-3.038, 10.878, -4.484], [-4.557, 4.751, -4.484], [1.519, 4.751, -4.484], [-1.519, 4.751, -4.484], [0.0, 3.757, -4.196], [-4.557, 9.885, -4.196], [-3.038, 3.757, -4.196], [-1.519, 9.885, -4.196], [0.0, 1.848, -3.866], [-4.557, 7.976, -3.866], [1.519, 7.976, -3.866], [-1.519, 7.976, -3.866], [-3.038, 12.213, -3.178], [-4.557, 6.085, -3.178], [1.519, 6.085, -3.178], [-1.519, 6.085, -3.178], [0.0, 8.141, -2.462], [-1.519, 2.013, -2.462], [-3.038, 8.141, -2.462], [-6.076, 8.141, -2.462], [0.0, 6.251, -1.775], [3.038, 6.251, -1.775], [-3.038, 6.251, -1.775], [-6.076, 6.251, -1.775], [0.0, 4.341, -1.445], [3.038, 4.341, -1.445], [-3.038, 4.341, -1.445], [-1.519, 10.469, -1.445], [0.0, 9.476, -1.156], [-1.519, 3.348, -1.156], [-3.038, 9.476, -1.156], [1.519, 3.348, -1.156], [0.0, 0.476, -0.616], [-4.557, 6.604, -0.616], [1.519, 6.604, -0.616], [-1.519, 6.604, -0.616], [0.0, 9.008, 0.616], [-1.519, 2.88, 0.616], [-3.038, 9.008, 0.616], [1.519, 2.88, 0.616], [0.0, 0.008, 1.156], [-4.557, 6.136, 1.156], [1.519, 6.136, 1.156], [-1.519, 6.136, 1.156], [0.0, 5.143, 1.445], [3.038, 5.143, 1.445], [-3.038, 5.143, 1.445], [-6.076, 5.143, 1.445], [0.0, 3.233, 1.775], [-4.557, 9.361, 1.775], [-3.038, 3.233, 1.775], [-1.519, 9.361, 1.775], [0.0, 1.343, 2.462], [-4.557, 7.471, 2.462], [1.519, 7.471, 2.462], [-1.519, 7.471, 2.462], [0.0, 9.527, 3.178], [-1.519, 3.399, 3.178], [-3.038, 9.527, 3.178], [1.519, 3.399, 3.178], [0.0, 7.636, 3.866], [-1.519, 1.509, 3.866], [-3.038, 7.636, 3.866], [-6.076, 7.636, 3.866], [0.0, 5.727, 4.196], [3.038, 5.727, 4.196], [-3.038, 5.727, 4.196], [-6.076, 5.727, 4.196], [-4.557, 4.734, 4.484], [-1.519, 4.734, 4.484], [-3.038, 10.861, 4.484], [1.519, 4.734, 4.484], [-0.0, 1.865, 5.049], [-4.562, 8.01, 5.05], [1.524, 7.971, 5.071], [-1.517, 8.0, 5.061], [-4.562, 4.246, 6.264], [-1.523, 4.251, 6.254], [-3.036, 10.412, 6.288], [1.522, 4.302, 6.278], [0.007, 1.418, 6.807], [-4.562, 7.554, 6.809], [-1.521, 7.553, 6.826], [1.527, 7.525, 6.836], [-3.045, 6.548, 7.137], [-6.075, 6.547, 7.19], [3.059, 6.56, 7.258], [-0.006, 6.562, 7.232], [-3.038, 4.622, 7.363], [-0.012, 4.619, 7.379], [-1.518, 10.744, 7.399], [3.044, 4.622, 7.411], [0.007, 2.75, 8.119], [-4.563, 8.884, 8.144], [-3.038, 2.738, 8.17], [-1.514, 8.87, 8.19], [-1.519, 4.812, 8.766], [-4.594, 4.819, 8.786], [1.543, 4.841, 8.839], [-3.039, 10.909, 8.913], [1.501, 2.99, 9.509], [0.02, 9.121, 9.542], [-1.564, 2.994, 9.615], [-3.035, 9.038, 9.652], [-3.003, 7.123, 9.859], [-6.094, 7.203, 9.956], [-1.505, 6.097, 10.038], [-4.538, 6.166, 10.002], [2.968, 7.208, 10.191], [4.509, 6.193, 10.055], [0.027, 7.189, 10.132], [1.501, 6.064, 10.182], [-0.021, 3.318, 10.661], [-3.088, 3.446, 10.74], [-4.572, 9.23, 10.796], [-1.469, 9.255, 10.882], [-1.404, 5.754, 11.87], [-4.712, 5.786, 11.823], [-2.946, 12.075, 11.922], [1.633, 5.532, 11.967], [-5.895, 7.44, 12.022], [-0.592, 7.708, 12.092], [-3.085, 4.728, 12.273], [0.004, 4.291, 12.364], [-1.643, 10.624, 12.327], [2.824, 3.975, 12.543], [2.99, 6.919, 12.521], [1.315, 2.859, 13.106], [-2.243, 2.863, 14.147], [-2.508, 7.473, 14.081], [0.643, 6.848, 14.934], [0.451, 2.407, 14.738], [-3.161, 10.071, 14.835], [-3.4, 5.218, 15.2], [-0.474, 9.374, 14.531], [-0.8, 4.689, 15.88], [3.392, 6.477, 15.484], [-4.566, 7.808, 15.918], [-6.054, 5.569, 16.43], [-1.734, 7.267, 16.654], [-2.385, 2.598, 16.839], [1.98, 4.309, 16.562], [-3.393, 5.26, 17.883], [0.776, 6.58, 17.849], [0.453, 2.103, 17.474], [-2.988, 9.659, 17.617], [3.504, 6.1, 18.464], [-4.658, 7.717, 18.697], [-0.296, 9.182, 18.545], [-0.814, 4.507, 18.696], [-5.961, 5.469, 19.392], [-2.042, 7.271, 19.471], [-2.259, 2.343, 19.696], [1.771, 4.149, 19.494], [0.297, 6.72, 20.667], [0.442, 1.704, 20.397], [-3.206, 9.748, 20.299], [-2.913, 4.901, 20.867]]}, "structure_relaxed_in_r2scan": {"lattice_angstrom": [[4.557, 6.128, 0.0], [-7.596, 6.128, 0.0], [-1.77, 0.966, 37.105]], "species": ["Ag", "Ag", "Ag", "Ag", "Ag", "Mg", "Ag", "Ag", "Ag", "Mg", "Mg", "O", "Mg", "Mg", "Mg", "Mg", "Mg", "Mg", "O", "O", "O", "O", "O", "O", "O", "O", "Ga", "O", "O", "Ga", "Ga", "Ga", "O", "O", "Ga", "Ga", "Ga", "Ga", "O", "O", "O", "O", "O", "O", "O", "O", "Ga", "Ga", "Ga", "Ga", "O", "O", "O", "O", "Ga", "Ga", "Ga", "Ga", "O", "O", "O", "O", "O", "O", "O", "O", "Ga", "Ga", "Ga", "Ga", "O", "O", "O", "O", "Ga", "Ga", "Ga", "Ga", "O", "O", "O", "O", "O", "O", "O", "O", "Ga", "Ga", "Ga", "Ga", "O", "O", "O", "O", "Ga", "Ga", "Ga", "Ga", "O", "O", "O", "O", "O", "O", "O", "O", "Ga", "Ga", "Ga", "Ga", "O", "O", "O", "O", "Ga", "Ga", "Ga", "Ga", "O", "O", "O", "O", "O", "O", "O", "O", "Ga", "Ga", "Ga", "Ga", "O", "O", "O", "O", "Ga", "Ga", "Ga", "Ga", "O", "O", "O", "O", "O", "O", "O", "O", "Ga", "Ga", "Ga", "Ga", "O", "O", "O", "O", "Ga", "Ga", "Ga", "Ga", "O", "O", "O", "O", "O", "O", "O", "O", "Ga", "Ga", "Ga", "Ga", "O", "O", "Ga", "Ga", "O", "Ga", "O", "Ga", "O", "O", "O", "O", "O", "O", "O", "O", "Mg", "Mg", "Mg", "Mg", "Mg", "Mg", "Mg", "O", "Ag", "Ag", "Ag", "Mg", "Ag", "Ga", "Ag", "Ag", "Ag", "Ag", "Mg", "Mg", "Mg", "Mg", "Ag", "Ag", "Ag", "Ag", "Mg", "Mg", "Mg", "Mg", "Ag", "Ag", "Ag", "Ag", "Mg", "Mg", "Mg", "Mg"], "cartesian_positions_angstrom": [[-3.386, 2.491, -15.771], [1.509, 3.329, -15.558], [-3.467, 8.049, -14.983], [-1.389, 1.126, -14.314], [4.174, 4.776, -15.274], [-0.495, 6.691, -14.807], [-2.854, 5.431, -14.97], [-5.341, 4.584, -14.947], [-6.177, 7.12, -14.097], [-4.639, 9.5, -13.063], [-3.022, 3.237, -13.114], [-0.342, 7.221, -12.948], [-0.01, 3.195, -13.033], [-1.456, 8.965, -12.878], [1.344, 6.209, -12.161], [-3.088, 11.967, -12.158], [-1.532, 5.903, -12.085], [-4.59, 5.829, -12.218], [1.459, 4.091, -11.958], [-1.525, 3.913, -11.923], [-3.034, 9.94, -11.936], [-4.533, 3.848, -11.92], [3.026, 6.231, -10.735], [-3.071, 6.266, -10.802], [-6.093, 6.194, -10.769], [-0.011, 6.124, -10.582], [1.497, 3.45, -10.219], [0.014, 2.371, -9.975], [-1.526, 8.457, -9.96], [-1.529, 3.352, -10.167], [-3.06, 9.472, -10.156], [0.006, 9.471, -10.155], [1.519, 8.441, -9.938], [-4.612, 8.498, -9.972], [-0.005, 0.476, -9.518], [1.523, 6.557, -9.444], [-1.519, 6.582, -9.449], [-4.583, 6.6, -9.544], [-3.042, 10.802, -8.833], [1.533, 4.666, -8.79], [-1.559, 4.66, -8.814], [-4.561, 4.682, -8.843], [3.046, 6.75, -8.109], [-3.051, 6.756, -8.14], [-6.084, 6.75, -8.136], [-0.011, 6.741, -8.061], [3.044, 4.833, -7.424], [-1.524, 10.975, -7.443], [-0.004, 4.84, -7.409], [-3.05, 4.837, -7.436], [-1.523, 9.059, -7.129], [-0.005, 2.929, -7.121], [-3.046, 2.928, -7.114], [-4.555, 9.05, -7.119], [-1.524, 1.95, -6.796], [-6.079, 8.073, -6.811], [-0.007, 8.084, -6.779], [-3.038, 8.07, -6.803], [-3.036, 11.326, -6.268], [-4.563, 5.199, -6.272], [1.524, 5.198, -6.259], [-1.532, 5.197, -6.264], [-0.002, 7.619, -5.015], [-1.52, 1.493, -5.024], [-3.036, 7.618, -5.028], [-6.077, 7.623, -5.032], [-3.038, 10.878, -4.484], [-4.557, 4.751, -4.484], [1.519, 4.751, -4.484], [-1.519, 4.751, -4.484], [0.0, 3.757, -4.196], [-4.557, 9.885, -4.196], [-3.038, 3.757, -4.196], [-1.519, 9.885, -4.196], [0.0, 1.848, -3.866], [-4.557, 7.976, -3.866], [1.519, 7.976, -3.866], [-1.519, 7.976, -3.866], [-3.038, 12.213, -3.178], [-4.557, 6.085, -3.178], [1.519, 6.085, -3.178], [-1.519, 6.085, -3.178], [0.0, 8.141, -2.462], [-1.519, 2.013, -2.462], [-3.038, 8.141, -2.462], [-6.076, 8.141, -2.462], [0.0, 6.251, -1.775], [3.038, 6.251, -1.775], [-3.038, 6.251, -1.775], [-6.076, 6.251, -1.775], [0.0, 4.341, -1.445], [3.038, 4.341, -1.445], [-3.038, 4.341, -1.445], [-1.519, 10.469, -1.445], [0.0, 9.476, -1.156], [-1.519, 3.348, -1.156], [-3.038, 9.476, -1.156], [1.519, 3.348, -1.156], [0.0, 0.476, -0.616], [-4.557, 6.604, -0.616], [1.519, 6.604, -0.616], [-1.519, 6.604, -0.616], [0.0, 9.008, 0.616], [-1.519, 2.88, 0.616], [-3.038, 9.008, 0.616], [1.519, 2.88, 0.616], [0.0, 0.008, 1.156], [-4.557, 6.136, 1.156], [1.519, 6.136, 1.156], [-1.519, 6.136, 1.156], [0.0, 5.143, 1.445], [3.038, 5.143, 1.445], [-3.038, 5.143, 1.445], [-6.076, 5.143, 1.445], [0.0, 3.233, 1.775], [-4.557, 9.361, 1.775], [-3.038, 3.233, 1.775], [-1.519, 9.361, 1.775], [0.0, 1.343, 2.462], [-4.557, 7.471, 2.462], [1.519, 7.471, 2.462], [-1.519, 7.471, 2.462], [0.0, 9.527, 3.178], [-1.519, 3.399, 3.178], [-3.038, 9.527, 3.178], [1.519, 3.399, 3.178], [0.0, 7.636, 3.866], [-1.519, 1.509, 3.866], [-3.038, 7.636, 3.866], [-6.076, 7.636, 3.866], [0.0, 5.727, 4.196], [3.038, 5.727, 4.196], [-3.038, 5.727, 4.196], [-6.076, 5.727, 4.196], [-4.557, 4.734, 4.484], [-1.519, 4.734, 4.484], [-3.038, 10.861, 4.484], [1.519, 4.734, 4.484], [0.004, 1.854, 5.019], [-4.56, 7.992, 5.022], [1.521, 7.965, 5.042], [-1.518, 7.983, 5.035], [-4.562, 4.244, 6.245], [-1.517, 4.244, 6.234], [-3.03, 10.403, 6.265], [1.528, 4.293, 6.255], [0.013, 1.414, 6.8], [-4.558, 7.546, 6.803], [-1.52, 7.542, 6.824], [1.529, 7.526, 6.834], [-3.043, 6.532, 7.07], [-6.07, 6.537, 7.13], [3.06, 6.542, 7.138], [-0.002, 6.55, 7.166], [-3.034, 4.607, 7.378], [0.002, 4.605, 7.396], [-1.517, 10.737, 7.415], [3.048, 4.617, 7.426], [0.032, 2.745, 8.078], [-4.554, 8.876, 8.099], [-3.045, 2.74, 8.136], [-1.507, 8.857, 8.161], [-1.51, 4.815, 8.726], [-4.588, 4.813, 8.764], [1.554, 4.848, 8.811], [-3.013, 10.919, 8.866], [1.522, 2.98, 9.52], [0.039, 9.108, 9.581], [-1.55, 2.973, 9.621], [-3.0, 9.016, 9.63], [-2.991, 7.093, 9.827], [-6.081, 7.192, 9.981], [-1.478, 6.077, 10.039], [-4.532, 6.142, 10.02], [2.989, 7.185, 9.981], [4.511, 6.178, 10.073], [0.057, 7.173, 10.15], [1.55, 6.057, 10.217], [-0.004, 3.353, 10.598], [-3.054, 3.475, 10.697], [-4.532, 9.271, 10.698], [-1.458, 9.231, 10.839], [-1.372, 5.686, 11.832], [-4.737, 5.677, 11.794], [-2.965, 12.013, 11.908], [1.689, 5.431, 11.947], [-5.972, 7.242, 12.113], [-0.59, 7.593, 12.192], [-3.065, 4.719, 12.306], [0.022, 4.226, 12.355], [-1.672, 10.507, 12.374], [2.822, 3.775, 12.521], [3.004, 6.598, 12.922], [1.26, 2.737, 13.037], [-2.254, 2.854, 14.137], [-2.604, 7.654, 14.05], [0.622, 6.873, 14.935], [0.462, 2.413, 14.751], [-3.263, 10.2, 14.842], [-3.44, 5.337, 15.094], [-0.497, 9.426, 14.684], [-0.832, 4.698, 15.807], [3.346, 6.553, 15.698], [-4.589, 7.824, 15.951], [-6.074, 5.594, 16.476], [-1.721, 7.33, 16.624], [-2.457, 2.694, 16.882], [1.949, 4.32, 16.574], [-3.426, 5.324, 17.823], [0.801, 6.604, 17.835], [0.371, 2.147, 17.498], [-3.001, 9.682, 17.652], [3.522, 6.106, 18.556], [-4.715, 7.778, 18.69], [-0.297, 9.206, 18.612], [-0.843, 4.546, 18.67], [-5.902, 5.508, 19.468], [-2.143, 7.294, 19.486], [-2.218, 2.325, 19.865], [1.762, 4.187, 19.449], [0.25, 6.807, 20.626], [0.444, 1.759, 20.412], [-3.247, 9.787, 20.401], [-2.858, 4.871, 20.868]]}}, {"contact_face": "(210)", "contact_strains_percent": [4.1, -2.2], "area_angstrom2": 74.5, "formula": "Ag23Ga64Mg29O105", "electron_barrier_eV": -0.02, "hole_barrier_eV": 4.2, "interface_energy_J_per_m2": -2.39, "rough_electron_barriers_at_the_semiconductors_upper_and_lower_faces_from_the_field_in_its_middle_eV": [-0.2, 0.17], "k_mesh": [4, 4, 1], "largest_force_eV_per_angstrom": 0.073, "relaxation_settled": true, "thickest_mixed_layer_angstrom": 1.0, "contact_atoms": 52, "contact_atoms_over_3.6_angstrom_from_the_semiconductors": 25, "structure_from_the_learned_potential": {"lattice_angstrom": [[4.557, 6.128, 0.0], [-7.596, 6.128, 0.0], [0.099, -2.272, 36.656]], "species": ["Mg", "Ag", "Mg", "Ag", "Ag", "Ag", "Ag", "Mg", "O", "Mg", "Mg", "Mg", "Mg", "Mg", "Mg", "O", "O", "O", "O", "O", "O", "O", "O", "Ga", "Ga", "O", "O", "Ga", "Ga", "O", "O", "Ga", "Ga", "Ga", "Ga", "O", "O", "O", "O", "O", "O", "O", "O", "Ga", "Ga", "Ga", "Ga", "O", "O", "O", "O", "Ga", "Ga", "Ga", "Ga", "O", "O", "O", "O", "O", "O", "O", "O", "Ga", "Ga", "Ga", "Ga", "O", "O", "O", "O", "Ga", "Ga", "Ga", "Ga", "O", "O", "O", "O", "O", "O", "O", "O", "Ga", "Ga", "Ga", "Ga", "O", "O", "O", "O", "Ga", "Ga", "Ga", "Ga", "O", "O", "O", "O", "O", "O", "O", "O", "Ga", "Ga", "Ga", "Ga", "O", "O", "O", "O", "Ga", "Ga", "Ga", "Ga", "O", "O", "O", "O", "O", "O", "O", "O", "Ga", "Ga", "Ga", "Ga", "O", "O", "O", "O", "Ga", "Ga", "Ga", "Ga", "O", "O", "O", "O", "O", "O", "O", "O", "Ga", "Ga", "Ga", "Ga", "O", "O", "O", "O", "Ga", "Ga", "Ga", "Ga", "O", "O", "O", "O", "O", "O", "O", "O", "Ga", "Ga", "Ga", "Ga", "O", "Ga", "O", "Ga", "O", "O", "Ga", "Ga", "O", "O", "O", "O", "Mg", "O", "O", "O", "O", "Mg", "Mg", "Mg", "Mg", "Mg", "Mg", "Ag", "Mg", "Ag", "Ag", "Ag", "Ag", "Ag", "Mg", "Mg", "Mg", "Ag", "Ag", "Ag", "Mg", "Mg", "Mg", "Ag", "Ag", "Ag", "Mg", "Mg", "Mg", "Ag", "Ag", "Ag", "Mg", "Mg", "Mg", "Ag", "Ag", "Ag"], "cartesian_positions_angstrom": [[-4.097, 8.878, -15.074], [1.483, 4.81, -15.138], [-1.628, 6.61, -14.885], [-4.55, 6.176, -14.468], [-6.689, 8.027, -14.766], [-1.292, 3.679, -14.48], [2.75, 7.116, -14.074], [0.281, 8.486, -13.413], [-1.01, 7.021, -13.08], [-6.106, 4.949, -12.332], [-0.02, 5.327, -12.297], [-3.089, 5.037, -12.329], [3.021, 4.848, -12.263], [0.704, 1.865, -12.065], [-2.379, 7.863, -11.994], [-4.56, 3.754, -11.962], [-3.004, 9.801, -11.824], [-1.492, 4.053, -11.923], [1.412, 3.807, -11.828], [-6.155, 6.362, -10.916], [-3.069, 6.355, -10.85], [3.068, 6.08, -10.717], [0.038, 6.196, -10.586], [-1.529, 3.378, -10.223], [0.008, 9.374, -10.149], [-0.006, 2.308, -10.119], [-1.565, 8.396, -10.056], [-3.086, 9.478, -9.971], [1.498, 3.432, -10.008], [1.558, 8.442, -9.976], [-4.61, 8.477, -9.883], [-4.596, 6.55, -9.641], [1.57, 6.547, -9.572], [-0.033, 0.401, -9.546], [-1.484, 6.492, -9.483], [-4.598, 4.672, -8.962], [-1.552, 4.633, -8.853], [-3.01, 10.824, -8.783], [1.531, 4.7, -8.733], [-6.08, 6.746, -8.198], [-3.044, 6.72, -8.174], [3.052, 6.759, -8.142], [-0.032, 6.738, -8.076], [-3.04, 4.839, -7.44], [-1.517, 10.989, -7.41], [0.004, 4.873, -7.372], [3.037, 4.876, -7.347], [-1.531, 9.056, -7.215], [0.012, 2.932, -7.215], [-3.056, 2.933, -7.187], [-4.547, 9.063, -7.148], [-3.038, 8.044, -6.818], [-6.072, 8.062, -6.826], [-1.522, 1.972, -6.819], [-0.012, 8.08, -6.791], [-3.027, 11.366, -6.261], [-4.557, 5.192, -6.3], [1.52, 5.24, -6.242], [-1.534, 5.186, -6.278], [-0.007, 7.617, -5.038], [-1.517, 1.502, -5.059], [-3.036, 7.6, -5.054], [-6.076, 7.612, -5.06], [-3.038, 10.878, -4.484], [-4.557, 4.751, -4.484], [1.519, 4.751, -4.484], [-1.519, 4.751, -4.484], [0.0, 3.757, -4.196], [-4.557, 9.885, -4.196], [-3.038, 3.757, -4.196], [-1.519, 9.885, -4.196], [0.0, 1.848, -3.866], [-4.557, 7.976, -3.866], [1.519, 7.976, -3.866], [-1.519, 7.976, -3.866], [-3.038, 12.213, -3.178], [-4.557, 6.085, -3.178], [1.519, 6.085, -3.178], [-1.519, 6.085, -3.178], [0.0, 8.141, -2.462], [-1.519, 2.013, -2.462], [-3.038, 8.141, -2.462], [-6.076, 8.141, -2.462], [0.0, 6.251, -1.775], [3.038, 6.251, -1.775], [-3.038, 6.251, -1.775], [-6.076, 6.251, -1.775], [0.0, 4.341, -1.445], [3.038, 4.341, -1.445], [-3.038, 4.341, -1.445], [-1.519, 10.469, -1.445], [0.0, 9.476, -1.156], [-1.519, 3.348, -1.156], [-3.038, 9.476, -1.156], [1.519, 3.348, -1.156], [0.0, 0.476, -0.616], [-4.557, 6.604, -0.616], [1.519, 6.604, -0.616], [-1.519, 6.604, -0.616], [0.0, 9.008, 0.616], [-1.519, 2.88, 0.616], [-3.038, 9.008, 0.616], [1.519, 2.88, 0.616], [0.0, 0.008, 1.156], [-4.557, 6.136, 1.156], [1.519, 6.136, 1.156], [-1.519, 6.136, 1.156], [0.0, 5.143, 1.445], [3.038, 5.143, 1.445], [-3.038, 5.143, 1.445], [-6.076, 5.143, 1.445], [0.0, 3.233, 1.775], [-4.557, 9.361, 1.775], [-3.038, 3.233, 1.775], [-1.519, 9.361, 1.775], [0.0, 1.343, 2.462], [-4.557, 7.471, 2.462], [1.519, 7.471, 2.462], [-1.519, 7.471, 2.462], [0.0, 9.527, 3.178], [-1.519, 3.399, 3.178], [-3.038, 9.527, 3.178], [1.519, 3.399, 3.178], [0.0, 7.636, 3.866], [-1.519, 1.509, 3.866], [-3.038, 7.636, 3.866], [-6.076, 7.636, 3.866], [0.0, 5.727, 4.196], [3.038, 5.727, 4.196], [-3.038, 5.727, 4.196], [-6.076, 5.727, 4.196], [-4.557, 4.734, 4.484], [-1.519, 4.734, 4.484], [-3.038, 10.861, 4.484], [1.519, 4.734, 4.484], [-0.001, 1.876, 5.062], [-4.553, 7.991, 5.056], [1.514, 8.003, 5.069], [-1.517, 7.986, 5.067], [-4.538, 4.295, 6.292], [-1.525, 4.287, 6.296], [-3.039, 10.378, 6.251], [1.503, 4.26, 6.27], [-4.551, 7.517, 6.802], [-1.51, 7.504, 6.812], [-0.001, 1.437, 6.823], [1.514, 7.566, 6.834], [3.033, 6.562, 7.176], [0.013, 6.539, 7.224], [-6.08, 6.555, 7.185], [-3.036, 6.548, 7.251], [3.024, 4.637, 7.338], [-1.514, 10.763, 7.352], [-0.002, 4.602, 7.418], [-3.032, 4.614, 7.451], [-4.554, 8.878, 8.109], [-1.511, 8.874, 8.128], [0.007, 2.746, 8.19], [-3.049, 2.752, 8.204], [-3.032, 10.956, 8.721], [1.518, 4.779, 8.854], [-1.524, 4.778, 8.913], [-4.554, 4.798, 8.929], [-3.041, 9.119, 9.341], [1.543, 2.946, 9.608], [-0.038, 9.089, 9.628], [-1.526, 2.944, 9.64], [3.058, 7.168, 9.918], [-3.008, 12.273, 9.952], [-0.006, 7.194, 9.993], [1.523, 6.168, 10.028], [-3.036, 7.183, 10.052], [-6.044, 7.175, 9.949], [-1.493, 6.136, 10.153], [-4.565, 6.127, 10.198], [-4.464, 9.401, 10.732], [-1.645, 9.381, 10.768], [0.032, 3.126, 10.884], [-3.092, 3.083, 10.928], [-3.103, 8.236, 11.762], [-3.012, 11.886, 11.764], [1.492, 5.774, 11.86], [-1.473, 5.555, 11.87], [-4.499, 5.67, 12.007], [0.011, 1.566, 12.274], [3.033, 4.62, 12.246], [-2.949, 4.444, 12.393], [-1.542, 10.62, 12.367], [0.053, 4.496, 12.447], [1.094, 7.712, 12.42], [-1.463, 7.379, 13.805], [-4.437, 6.514, 13.983], [-3.568, 9.155, 14.161], [1.275, 2.582, 14.368], [-1.547, 2.666, 14.392], [-4.292, 3.463, 14.678], [-6.652, 5.26, 15.095], [0.508, 6.904, 15.644], [2.73, 4.853, 15.639], [-2.002, 8.547, 16.208], [-2.266, 5.398, 15.603], [0.155, 4.096, 16.391], [-4.762, 8.03, 16.601], [-2.345, 3.082, 17.254], [0.046, 1.192, 16.87], [-4.729, 5.166, 17.113], [-0.208, 8.373, 18.154], [1.942, 6.349, 17.901], [-3.079, 10.644, 17.732], [-0.811, 5.636, 18.445], [1.958, 3.566, 18.65], [-3.141, 7.743, 18.877], [-3.23, 4.767, 19.524], [-0.567, 2.8, 19.574], [-5.81, 6.826, 19.174], [1.35, 8.121, 20.435], [3.703, 5.986, 19.926], [-1.349, 10.137, 19.833], [-1.245, 7.181, 20.852], [0.962, 5.321, 20.592], [-2.914, 9.148, 21.896]]}, "structure_relaxed_in_r2scan": {"lattice_angstrom": [[4.557, 6.128, 0.0], [-7.596, 6.128, 0.0], [0.1, -2.228, 36.659]], "species": ["Mg", "Ag", "Mg", "Ag", "Ag", "Ag", "Ag", "Mg", "O", "Mg", "Mg", "Mg", "Mg", "Mg", "Mg", "O", "O", "O", "O", "O", "O", "O", "O", "Ga", "Ga", "O", "O", "Ga", "Ga", "O", "O", "Ga", "Ga", "Ga", "Ga", "O", "O", "O", "O", "O", "O", "O", "O", "Ga", "Ga", "Ga", "Ga", "O", "O", "O", "O", "Ga", "Ga", "Ga", "Ga", "O", "O", "O", "O", "O", "O", "O", "O", "Ga", "Ga", "Ga", "Ga", "O", "O", "O", "O", "Ga", "Ga", "Ga", "Ga", "O", "O", "O", "O", "O", "O", "O", "O", "Ga", "Ga", "Ga", "Ga", "O", "O", "O", "O", "Ga", "Ga", "Ga", "Ga", "O", "O", "O", "O", "O", "O", "O", "O", "Ga", "Ga", "Ga", "Ga", "O", "O", "O", "O", "Ga", "Ga", "Ga", "Ga", "O", "O", "O", "O", "O", "O", "O", "O", "Ga", "Ga", "Ga", "Ga", "O", "O", "O", "O", "Ga", "Ga", "Ga", "Ga", "O", "O", "O", "O", "O", "O", "O", "O", "Ga", "Ga", "Ga", "Ga", "O", "O", "O", "O", "Ga", "Ga", "Ga", "Ga", "O", "O", "O", "O", "O", "O", "O", "O", "Ga", "Ga", "Ga", "Ga", "O", "Ga", "O", "Ga", "O", "O", "Ga", "Ga", "O", "O", "O", "O", "Mg", "O", "O", "O", "O", "Mg", "Mg", "Mg", "Mg", "Mg", "Mg", "Ag", "Mg", "Ag", "Ag", "Ag", "Ag", "Ag", "Mg", "Mg", "Mg", "Ag", "Ag", "Ag", "Mg", "Mg", "Mg", "Ag", "Ag", "Ag", "Mg", "Mg", "Mg", "Ag", "Ag", "Ag", "Mg", "Mg", "Mg", "Ag", "Ag", "Ag"], "cartesian_positions_angstrom": [[-4.085, 8.877, -15.093], [1.468, 4.828, -15.106], [-1.577, 6.617, -14.893], [-4.49, 6.234, -14.427], [-6.655, 8.041, -14.77], [-1.205, 3.699, -14.481], [2.748, 7.171, -14.037], [0.268, 8.494, -13.435], [-1.01, 7.024, -13.04], [-6.102, 4.971, -12.4], [-0.028, 5.356, -12.294], [-3.08, 5.047, -12.361], [3.011, 4.866, -12.314], [0.74, 1.905, -12.121], [-2.473, 7.867, -12.086], [-4.555, 3.766, -11.95], [-3.001, 9.829, -11.809], [-1.493, 4.092, -11.863], [1.408, 3.839, -11.796], [-6.145, 6.341, -10.882], [-3.056, 6.359, -10.82], [3.063, 6.046, -10.676], [0.047, 6.192, -10.559], [-1.526, 3.372, -10.214], [0.006, 9.376, -10.168], [-0.001, 2.299, -10.102], [-1.563, 8.407, -10.021], [-3.08, 9.489, -9.989], [1.502, 3.438, -10.01], [1.558, 8.448, -9.916], [-4.605, 8.483, -9.841], [-4.598, 6.551, -9.662], [1.577, 6.547, -9.577], [-0.024, 0.392, -9.572], [-1.494, 6.501, -9.521], [-4.586, 4.669, -8.932], [-1.545, 4.638, -8.82], [-3.014, 10.814, -8.756], [1.526, 4.686, -8.699], [-6.081, 6.742, -8.168], [-3.047, 6.721, -8.149], [3.053, 6.754, -8.115], [-0.036, 6.742, -8.055], [-3.042, 4.848, -7.456], [-1.512, 10.996, -7.424], [-0.005, 4.887, -7.387], [3.036, 4.885, -7.358], [-1.533, 9.068, -7.147], [0.009, 2.94, -7.157], [-3.056, 2.946, -7.116], [-4.547, 9.074, -7.084], [-3.039, 8.045, -6.823], [-6.071, 8.065, -6.83], [-1.523, 1.97, -6.82], [-0.013, 8.081, -6.794], [-3.025, 11.364, -6.244], [-4.558, 5.196, -6.28], [1.517, 5.247, -6.225], [-1.537, 5.192, -6.256], [-0.005, 7.634, -5.016], [-1.518, 1.516, -5.036], [-3.035, 7.619, -5.032], [-6.076, 7.627, -5.039], [-3.038, 10.878, -4.484], [-4.557, 4.751, -4.484], [1.519, 4.751, -4.484], [-1.519, 4.751, -4.484], [0.0, 3.757, -4.196], [-4.557, 9.885, -4.196], [-3.038, 3.757, -4.196], [-1.519, 9.885, -4.196], [0.0, 1.848, -3.866], [-4.557, 7.976, -3.866], [1.519, 7.976, -3.866], [-1.519, 7.976, -3.866], [-3.038, 12.213, -3.178], [-4.557, 6.085, -3.178], [1.519, 6.085, -3.178], [-1.519, 6.085, -3.178], [0.0, 8.141, -2.462], [-1.519, 2.013, -2.462], [-3.038, 8.141, -2.462], [-6.076, 8.141, -2.462], [0.0, 6.251, -1.775], [3.038, 6.251, -1.775], [-3.038, 6.251, -1.775], [-6.076, 6.251, -1.775], [0.0, 4.341, -1.445], [3.038, 4.341, -1.445], [-3.038, 4.341, -1.445], [-1.519, 10.469, -1.445], [0.0, 9.476, -1.156], [-1.519, 3.348, -1.156], [-3.038, 9.476, -1.156], [1.519, 3.348, -1.156], [0.0, 0.476, -0.616], [-4.557, 6.604, -0.616], [1.519, 6.604, -0.616], [-1.519, 6.604, -0.616], [0.0, 9.008, 0.616], [-1.519, 2.88, 0.616], [-3.038, 9.008, 0.616], [1.519, 2.88, 0.616], [0.0, 0.008, 1.156], [-4.557, 6.136, 1.156], [1.519, 6.136, 1.156], [-1.519, 6.136, 1.156], [0.0, 5.143, 1.445], [3.038, 5.143, 1.445], [-3.038, 5.143, 1.445], [-6.076, 5.143, 1.445], [0.0, 3.233, 1.775], [-4.557, 9.361, 1.775], [-3.038, 3.233, 1.775], [-1.519, 9.361, 1.775], [0.0, 1.343, 2.462], [-4.557, 7.471, 2.462], [1.519, 7.471, 2.462], [-1.519, 7.471, 2.462], [0.0, 9.527, 3.178], [-1.519, 3.399, 3.178], [-3.038, 9.527, 3.178], [1.519, 3.399, 3.178], [0.0, 7.636, 3.866], [-1.519, 1.509, 3.866], [-3.038, 7.636, 3.866], [-6.076, 7.636, 3.866], [0.0, 5.727, 4.196], [3.038, 5.727, 4.196], [-3.038, 5.727, 4.196], [-6.076, 5.727, 4.196], [-4.557, 4.734, 4.484], [-1.519, 4.734, 4.484], [-3.038, 10.861, 4.484], [1.519, 4.734, 4.484], [0.001, 1.863, 5.034], [-4.553, 7.975, 5.034], [1.513, 7.991, 5.04], [-1.521, 7.973, 5.04], [-4.545, 4.283, 6.268], [-1.527, 4.273, 6.269], [-3.04, 10.379, 6.235], [1.505, 4.254, 6.251], [-4.553, 7.516, 6.808], [-1.516, 7.504, 6.813], [-0.005, 1.431, 6.819], [1.507, 7.559, 6.831], [3.029, 6.546, 7.094], [0.005, 6.517, 7.131], [-6.082, 6.54, 7.114], [-3.039, 6.527, 7.192], [3.021, 4.628, 7.352], [-1.512, 10.751, 7.368], [-0.008, 4.586, 7.424], [-3.036, 4.587, 7.45], [-4.551, 8.88, 8.088], [-1.538, 8.874, 8.098], [0.013, 2.742, 8.151], [-3.061, 2.745, 8.166], [-3.041, 10.966, 8.711], [1.511, 4.785, 8.831], [-1.539, 4.762, 8.869], [-4.568, 4.778, 8.891], [-3.051, 9.123, 9.364], [1.53, 2.944, 9.62], [-0.05, 9.071, 9.662], [-1.543, 2.94, 9.672], [3.03, 7.16, 9.831], [-3.034, 12.289, 9.963], [-0.046, 7.167, 9.858], [1.492, 6.186, 10.028], [-3.064, 7.179, 10.025], [-6.051, 7.163, 9.894], [-1.521, 6.128, 10.125], [-4.585, 6.104, 10.186], [-4.475, 9.402, 10.707], [-1.657, 9.371, 10.746], [0.024, 3.106, 10.851], [-3.101, 3.052, 10.9], [-3.13, 8.177, 11.788], [-3.039, 11.892, 11.752], [1.477, 5.777, 11.83], [-1.501, 5.508, 11.806], [-4.531, 5.613, 11.958], [0.09, 1.554, 12.361], [3.01, 4.607, 12.289], [-2.977, 4.431, 12.408], [-1.574, 10.615, 12.405], [0.025, 4.501, 12.462], [1.231, 7.665, 12.602], [-1.385, 7.396, 13.812], [-4.45, 6.53, 14.087], [-3.523, 9.144, 14.169], [1.325, 2.708, 14.349], [-1.494, 2.755, 14.384], [-4.242, 3.473, 14.742], [-6.606, 5.184, 15.133], [0.502, 6.867, 15.707], [2.768, 4.854, 15.684], [-1.973, 8.503, 16.246], [-2.2, 5.413, 15.61], [0.19, 4.075, 16.481], [-4.752, 8.084, 16.645], [-2.341, 3.067, 17.264], [0.102, 1.173, 16.848], [-4.686, 5.22, 17.14], [-0.189, 8.342, 18.226], [1.949, 6.354, 17.95], [-3.046, 10.627, 17.739], [-0.854, 5.631, 18.461], [1.973, 3.585, 18.71], [-3.129, 7.766, 18.909], [-3.24, 4.765, 19.533], [-0.556, 2.813, 19.547], [-5.789, 6.862, 19.211], [1.39, 8.182, 20.497], [3.73, 6.011, 19.94], [-1.329, 10.159, 19.857], [-1.222, 7.265, 20.916], [0.954, 5.381, 20.593], [-2.991, 9.193, 21.847]]}}, {"contact_face": "(111)", "contact_strains_percent": [4.8, -6.0], "area_angstrom2": 74.5, "formula": "Ag24Ga65Mg29O106", "electron_barrier_eV": 0.03, "hole_barrier_eV": 4.16, "interface_energy_J_per_m2": -2.55, "rough_electron_barriers_at_the_semiconductors_upper_and_lower_faces_from_the_field_in_its_middle_eV": [-0.09, 0.15], "k_mesh": [4, 4, 1], "largest_force_eV_per_angstrom": 0.058, "relaxation_settled": true, "thickest_mixed_layer_angstrom": 3.0, "contact_atoms": 53, "contact_atoms_over_3.6_angstrom_from_the_semiconductors": 24, "structure_from_the_learned_potential": {"lattice_angstrom": [[4.557, 6.128, 0.0], [-7.596, 6.128, 0.0], [-2.057, 1.472, 37.176]], "species": ["Ag", "Ag", "Ag", "Ag", "Mg", "Ag", "Mg", "Ag", "Ag", "Ag", "O", "Mg", "Mg", "Mg", "Mg", "Mg", "Mg", "O", "Mg", "O", "O", "O", "O", "O", "O", "O", "Ga", "O", "O", "Ga", "Ga", "O", "Ga", "O", "Ga", "Ga", "Ga", "Ga", "O", "O", "O", "O", "O", "O", "O", "O", "Ga", "Ga", "Ga", "Ga", "O", "O", "O", "O", "Ga", "Ga", "Ga", "Ga", "O", "O", "O", "O", "O", "O", "O", "O", "Ga", "Ga", "Ga", "Ga", "O", "O", "O", "O", "Ga", "Ga", "Ga", "Ga", "O", "O", "O", "O", "O", "O", "O", "O", "Ga", "Ga", "Ga", "Ga", "O", "O", "O", "O", "Ga", "Ga", "Ga", "Ga", "O", "O", "O", "O", "O", "O", "O", "O", "Ga", "Ga", "Ga", "Ga", "O", "O", "O", "O", "Ga", "Ga", "Ga", "Ga", "O", "O", "O", "O", "O", "O", "O", "O", "Ga", "Ga", "Ga", "Ga", "O", "O", "O", "O", "Ga", "Ga", "Ga", "Ga", "O", "O", "O", "O", "O", "O", "O", "O", "Ga", "Ga", "Ga", "Ga", "O", "O", "O", "O", "Ga", "Ga", "Ga", "Ga", "O", "O", "O", "O", "O", "O", "O", "O", "Ga", "Ga", "Ga", "Ga", "O", "O", "Ga", "Ga", "Ga", "O", "Ga", "O", "O", "O", "O", "O", "O", "O", "O", "O", "Mg", "Mg", "Mg", "Mg", "Mg", "Mg", "Mg", "O", "Ag", "Ag", "Ag", "Mg", "Ag", "Ag", "Ga", "Ag", "Ag", "Ag", "Mg", "Mg", "Mg", "Mg", "Ag", "Ag", "Ag", "Ag", "Mg", "Mg", "Mg", "Mg", "Ag", "Ag", "Ag", "Ag", "Mg", "Mg", "Mg", "Mg"], "cartesian_positions_angstrom": [[-1.472, 6.455, -15.328], [-2.073, 1.866, -15.744], [2.015, 3.017, -15.92], [-5.93, 4.962, -15.522], [-0.426, 3.844, -14.872], [-0.088, 8.797, -14.598], [-4.337, 6.964, -14.718], [3.456, 5.197, -15.127], [0.37, 1.172, -14.169], [1.043, 6.282, -14.13], [-3.705, 7.105, -12.916], [-2.118, 8.239, -12.588], [-6.17, 5.13, -12.445], [-3.096, 5.209, -12.318], [2.989, 4.962, -12.326], [-2.127, 1.821, -12.236], [0.051, 4.87, -12.099], [-4.634, 4.001, -12.014], [-5.288, 7.929, -12.041], [-3.025, 9.96, -11.925], [-1.589, 3.793, -11.91], [1.601, 3.693, -11.738], [3.006, 6.376, -10.906], [-6.054, 6.394, -10.875], [0.008, 6.101, -10.644], [-2.978, 6.016, -10.561], [-0.032, 9.494, -10.292], [-1.543, 8.378, -10.27], [1.502, 8.443, -10.185], [-3.045, 9.458, -10.114], [-1.567, 3.434, -10.048], [-4.546, 8.38, -10.027], [1.5, 3.304, -9.913], [-0.063, 2.368, -9.874], [-0.011, 0.452, -9.659], [1.506, 6.552, -9.552], [-1.492, 6.514, -9.52], [-4.523, 6.449, -9.524], [-3.061, 10.841, -8.931], [-4.643, 4.586, -8.89], [1.56, 4.701, -8.774], [-1.498, 4.654, -8.715], [3.031, 6.759, -8.197], [-6.071, 6.728, -8.188], [-0.003, 6.768, -8.14], [-3.056, 6.718, -8.101], [-1.526, 10.965, -7.452], [3.036, 4.877, -7.399], [-3.026, 4.85, -7.371], [0.006, 4.868, -7.351], [-1.553, 9.038, -7.262], [-4.568, 9.057, -7.221], [-3.032, 2.923, -7.222], [0.024, 2.932, -7.14], [-1.51, 1.942, -6.827], [-6.069, 8.038, -6.816], [-0.012, 8.103, -6.819], [-3.058, 8.068, -6.803], [-3.032, 11.32, -6.298], [-4.574, 5.164, -6.292], [1.53, 5.246, -6.257], [-1.516, 5.237, -6.246], [-0.006, 7.643, -5.061], [-1.518, 1.488, -5.062], [-3.044, 7.619, -5.048], [-6.069, 7.594, -5.053], [-3.038, 10.878, -4.484], [-4.557, 4.751, -4.484], [1.519, 4.751, -4.484], [-1.519, 4.751, -4.484], [0.0, 3.757, -4.196], [-4.557, 9.885, -4.196], [-3.038, 3.757, -4.196], [-1.519, 9.885, -4.196], [0.0, 1.848, -3.866], [-4.557, 7.976, -3.866], [1.519, 7.976, -3.866], [-1.519, 7.976, -3.866], [-3.038, 12.213, -3.178], [-4.557, 6.085, -3.178], [1.519, 6.085, -3.178], [-1.519, 6.085, -3.178], [0.0, 8.141, -2.462], [-1.519, 2.013, -2.462], [-3.038, 8.141, -2.462], [-6.076, 8.141, -2.462], [0.0, 6.251, -1.775], [3.038, 6.251, -1.775], [-3.038, 6.251, -1.775], [-6.076, 6.251, -1.775], [0.0, 4.341, -1.445], [3.038, 4.341, -1.445], [-3.038, 4.341, -1.445], [-1.519, 10.469, -1.445], [0.0, 9.476, -1.156], [-1.519, 3.348, -1.156], [-3.038, 9.476, -1.156], [1.519, 3.348, -1.156], [0.0, 0.476, -0.616], [-4.557, 6.604, -0.616], [1.519, 6.604, -0.616], [-1.519, 6.604, -0.616], [0.0, 9.008, 0.616], [-1.519, 2.88, 0.616], [-3.038, 9.008, 0.616], [1.519, 2.88, 0.616], [0.0, 0.008, 1.156], [-4.557, 6.136, 1.156], [1.519, 6.136, 1.156], [-1.519, 6.136, 1.156], [0.0, 5.143, 1.445], [3.038, 5.143, 1.445], [-3.038, 5.143, 1.445], [-6.076, 5.143, 1.445], [0.0, 3.233, 1.775], [-4.557, 9.361, 1.775], [-3.038, 3.233, 1.775], [-1.519, 9.361, 1.775], [0.0, 1.343, 2.462], [-4.557, 7.471, 2.462], [1.519, 7.471, 2.462], [-1.519, 7.471, 2.462], [0.0, 9.527, 3.178], [-1.519, 3.399, 3.178], [-3.038, 9.527, 3.178], [1.519, 3.399, 3.178], [0.0, 7.636, 3.866], [-1.519, 1.509, 3.866], [-3.038, 7.636, 3.866], [-6.076, 7.636, 3.866], [0.0, 5.727, 4.196], [3.038, 5.727, 4.196], [-3.038, 5.727, 4.196], [-6.076, 5.727, 4.196], [-4.557, 4.734, 4.484], [-1.519, 4.734, 4.484], [-3.038, 10.861, 4.484], [1.519, 4.734, 4.484], [-0.005, 1.883, 5.053], [-4.558, 7.997, 5.065], [1.522, 7.987, 5.057], [-1.514, 7.977, 5.066], [-4.558, 4.246, 6.252], [-1.509, 4.305, 6.282], [-3.047, 10.37, 6.261], [1.516, 4.292, 6.294], [1.531, 7.54, 6.816], [-0.004, 1.433, 6.812], [-1.508, 7.531, 6.826], [-4.563, 7.549, 6.831], [-6.09, 6.546, 7.15], [3.047, 6.553, 7.222], [-3.04, 6.567, 7.225], [0.019, 6.566, 7.261], [-1.519, 10.742, 7.354], [-3.045, 4.629, 7.37], [3.036, 4.614, 7.399], [0.006, 4.634, 7.428], [-3.023, 2.757, 8.124], [-0.013, 2.755, 8.161], [-1.51, 8.862, 8.166], [-4.562, 8.868, 8.198], [-4.552, 4.83, 8.742], [-3.075, 10.917, 8.771], [-1.481, 4.857, 8.847], [1.532, 4.795, 8.928], [-1.551, 2.997, 9.52], [-3.008, 9.109, 9.58], [-0.018, 9.137, 9.576], [1.546, 2.916, 9.636], [-6.042, 7.12, 9.886], [3.022, 7.2, 10.059], [-7.578, 6.142, 9.951], [-4.533, 6.088, 10.041], [1.497, 6.146, 10.157], [-3.034, 7.212, 10.127], [-1.534, 6.133, 10.147], [-0.021, 7.236, 10.204], [-1.519, 9.587, 10.71], [-3.067, 3.371, 10.654], [0.018, 3.1, 10.8], [-4.506, 9.265, 10.908], [-3.145, 11.904, 11.78], [-4.426, 5.729, 11.875], [-1.421, 5.651, 11.932], [1.39, 5.657, 11.961], [-0.765, 1.576, 11.978], [-3.834, 7.683, 12.213], [-1.527, 10.833, 12.255], [2.998, 4.54, 12.348], [-0.076, 7.14, 12.417], [-2.924, 4.35, 12.344], [-0.064, 4.244, 12.471], [-1.6, 3.0, 12.988], [-2.025, 8.85, 14.088], [-6.162, 7.865, 14.147], [-4.531, 9.884, 15.003], [-1.55, 2.357, 14.751], [-5.291, 5.151, 15.09], [-1.016, 6.344, 14.93], [-3.244, 12.111, 15.151], [0.315, 4.022, 15.706], [-3.626, 7.294, 15.835], [0.355, 8.704, 15.531], [-6.243, 7.841, 16.861], [1.654, 6.254, 16.323], [-2.656, 4.738, 16.508], [-2.266, 9.68, 16.847], [-1.479, 2.247, 17.446], [-1.237, 6.986, 17.616], [-5.1, 5.515, 17.978], [-4.929, 10.092, 17.857], [-3.69, 7.718, 18.862], [-3.253, 12.159, 18.677], [-0.068, 4.424, 18.437], [0.461, 8.992, 18.433], [-6.385, 8.242, 19.706], [1.617, 6.43, 19.179], [-2.651, 5.041, 19.458], [-2.015, 9.74, 19.731], [-0.929, 7.091, 20.353], [-5.246, 5.891, 20.848], [-4.763, 10.347, 20.723], [-1.612, 2.459, 20.271]]}, "structure_relaxed_in_r2scan": {"lattice_angstrom": [[4.557, 6.128, 0.0], [-7.596, 6.128, 0.0], [-2.004, 1.631, 37.25]], "species": ["Ag", "Ag", "Ag", "Ag", "Mg", "Ag", "Mg", "Ag", "Ag", "Ag", "O", "Mg", "Mg", "Mg", "Mg", "Mg", "Mg", "O", "Mg", "O", "O", "O", "O", "O", "O", "O", "Ga", "O", "O", "Ga", "Ga", "O", "Ga", "O", "Ga", "Ga", "Ga", "Ga", "O", "O", "O", "O", "O", "O", "O", "O", "Ga", "Ga", "Ga", "Ga", "O", "O", "O", "O", "Ga", "Ga", "Ga", "Ga", "O", "O", "O", "O", "O", "O", "O", "O", "Ga", "Ga", "Ga", "Ga", "O", "O", "O", "O", "Ga", "Ga", "Ga", "Ga", "O", "O", "O", "O", "O", "O", "O", "O", "Ga", "Ga", "Ga", "Ga", "O", "O", "O", "O", "Ga", "Ga", "Ga", "Ga", "O", "O", "O", "O", "O", "O", "O", "O", "Ga", "Ga", "Ga", "Ga", "O", "O", "O", "O", "Ga", "Ga", "Ga", "Ga", "O", "O", "O", "O", "O", "O", "O", "O", "Ga", "Ga", "Ga", "Ga", "O", "O", "O", "O", "Ga", "Ga", "Ga", "Ga", "O", "O", "O", "O", "O", "O", "O", "O", "Ga", "Ga", "Ga", "Ga", "O", "O", "O", "O", "Ga", "Ga", "Ga", "Ga", "O", "O", "O", "O", "O", "O", "O", "O", "Ga", "Ga", "Ga", "Ga", "O", "O", "Ga", "Ga", "Ga", "O", "Ga", "O", "O", "O", "O", "O", "O", "O", "O", "O", "Mg", "Mg", "Mg", "Mg", "Mg", "Mg", "Mg", "O", "Ag", "Ag", "Ag", "Mg", "Ag", "Ag", "Ga", "Ag", "Ag", "Ag", "Mg", "Mg", "Mg", "Mg", "Ag", "Ag", "Ag", "Ag", "Mg", "Mg", "Mg", "Mg", "Ag", "Ag", "Ag", "Ag", "Mg", "Mg", "Mg", "Mg"], "cartesian_positions_angstrom": [[-1.49, 6.326, -15.382], [-2.093, 1.752, -15.862], [1.954, 2.862, -15.991], [-6.028, 4.729, -15.464], [-0.442, 3.735, -14.9], [-0.068, 8.657, -14.62], [-4.469, 6.79, -14.792], [3.398, 5.04, -15.214], [0.246, 1.059, -14.166], [1.067, 6.208, -14.176], [-3.86, 7.116, -12.978], [-2.527, 8.528, -13.301], [-6.102, 5.124, -12.422], [-3.057, 5.328, -12.295], [3.015, 5.031, -12.352], [-2.216, 1.928, -12.335], [0.052, 4.91, -12.135], [-4.547, 4.107, -11.9], [-5.424, 7.948, -12.102], [-3.005, 9.973, -11.943], [-1.59, 3.849, -11.859], [1.619, 3.747, -11.723], [3.023, 6.375, -10.851], [-6.046, 6.401, -10.834], [0.034, 6.083, -10.603], [-2.954, 6.137, -10.546], [0.003, 9.515, -10.25], [-1.472, 8.456, -9.956], [1.529, 8.454, -10.124], [-3.002, 9.427, -10.164], [-1.53, 3.432, -10.045], [-4.54, 8.414, -10.003], [1.528, 3.345, -9.925], [-0.024, 2.382, -9.829], [0.002, 0.453, -9.663], [1.535, 6.563, -9.567], [-1.46, 6.563, -9.528], [-4.504, 6.496, -9.541], [-3.041, 10.827, -8.921], [-4.579, 4.641, -8.828], [1.57, 4.707, -8.735], [-1.498, 4.666, -8.704], [3.045, 6.765, -8.156], [-6.066, 6.74, -8.152], [0.017, 6.766, -8.092], [-3.049, 6.744, -8.058], [-1.513, 10.987, -7.462], [3.052, 4.893, -7.411], [-3.033, 4.88, -7.394], [0.009, 4.893, -7.362], [-1.534, 9.081, -7.121], [-4.562, 9.079, -7.144], [-3.026, 2.946, -7.144], [0.024, 2.955, -7.071], [-1.505, 1.955, -6.823], [-6.066, 8.053, -6.815], [-0.002, 8.108, -6.81], [-3.046, 8.087, -6.795], [-3.028, 11.337, -6.276], [-4.568, 5.197, -6.259], [1.537, 5.251, -6.234], [-1.515, 5.244, -6.226], [-0.001, 7.647, -5.029], [-1.517, 1.504, -5.036], [-3.042, 7.636, -5.018], [-6.071, 7.617, -5.028], [-3.038, 10.878, -4.484], [-4.557, 4.751, -4.484], [1.519, 4.751, -4.484], [-1.519, 4.751, -4.484], [0.0, 3.757, -4.196], [-4.557, 9.885, -4.196], [-3.038, 3.757, -4.196], [-1.519, 9.885, -4.196], [0.0, 1.848, -3.866], [-4.557, 7.976, -3.866], [1.519, 7.976, -3.866], [-1.519, 7.976, -3.866], [-3.038, 12.213, -3.178], [-4.557, 6.085, -3.178], [1.519, 6.085, -3.178], [-1.519, 6.085, -3.178], [0.0, 8.141, -2.462], [-1.519, 2.013, -2.462], [-3.038, 8.141, -2.462], [-6.076, 8.141, -2.462], [0.0, 6.251, -1.775], [3.038, 6.251, -1.775], [-3.038, 6.251, -1.775], [-6.076, 6.251, -1.775], [0.0, 4.341, -1.445], [3.038, 4.341, -1.445], [-3.038, 4.341, -1.445], [-1.519, 10.469, -1.445], [0.0, 9.476, -1.156], [-1.519, 3.348, -1.156], [-3.038, 9.476, -1.156], [1.519, 3.348, -1.156], [0.0, 0.476, -0.616], [-4.557, 6.604, -0.616], [1.519, 6.604, -0.616], [-1.519, 6.604, -0.616], [0.0, 9.008, 0.616], [-1.519, 2.88, 0.616], [-3.038, 9.008, 0.616], [1.519, 2.88, 0.616], [0.0, 0.008, 1.156], [-4.557, 6.136, 1.156], [1.519, 6.136, 1.156], [-1.519, 6.136, 1.156], [0.0, 5.143, 1.445], [3.038, 5.143, 1.445], [-3.038, 5.143, 1.445], [-6.076, 5.143, 1.445], [0.0, 3.233, 1.775], [-4.557, 9.361, 1.775], [-3.038, 3.233, 1.775], [-1.519, 9.361, 1.775], [0.0, 1.343, 2.462], [-4.557, 7.471, 2.462], [1.519, 7.471, 2.462], [-1.519, 7.471, 2.462], [0.0, 9.527, 3.178], [-1.519, 3.399, 3.178], [-3.038, 9.527, 3.178], [1.519, 3.399, 3.178], [0.0, 7.636, 3.866], [-1.519, 1.509, 3.866], [-3.038, 7.636, 3.866], [-6.076, 7.636, 3.866], [0.0, 5.727, 4.196], [3.038, 5.727, 4.196], [-3.038, 5.727, 4.196], [-6.076, 5.727, 4.196], [-4.557, 4.734, 4.484], [-1.519, 4.734, 4.484], [-3.038, 10.861, 4.484], [1.519, 4.734, 4.484], [-0.005, 1.865, 5.028], [-4.56, 7.986, 5.037], [1.522, 7.971, 5.031], [-1.513, 7.97, 5.036], [-4.553, 4.24, 6.232], [-1.509, 4.29, 6.256], [-3.045, 10.362, 6.239], [1.512, 4.285, 6.269], [1.53, 7.536, 6.814], [-0.005, 1.423, 6.811], [-1.511, 7.537, 6.823], [-4.566, 7.54, 6.827], [-6.091, 6.527, 7.075], [3.044, 6.535, 7.157], [-3.038, 6.55, 7.121], [0.014, 6.554, 7.186], [-1.516, 10.726, 7.371], [-3.039, 4.618, 7.387], [3.032, 4.592, 7.406], [0.004, 4.62, 7.436], [-3.017, 2.751, 8.094], [-0.016, 2.746, 8.127], [-1.499, 8.867, 8.132], [-4.579, 8.865, 8.153], [-4.549, 4.849, 8.722], [-3.082, 10.903, 8.742], [-1.477, 4.847, 8.805], [1.521, 4.8, 8.889], [-1.548, 2.983, 9.542], [-3.02, 9.096, 9.633], [-0.028, 9.141, 9.582], [1.544, 2.905, 9.639], [-6.059, 7.106, 9.828], [3.02, 7.186, 10.04], [-7.588, 6.117, 9.949], [-4.527, 6.116, 10.051], [1.491, 6.142, 10.162], [-3.017, 7.19, 9.967], [-1.53, 6.133, 10.127], [-0.018, 7.24, 10.167], [-1.52, 9.625, 10.673], [-3.068, 3.397, 10.606], [0.007, 3.084, 10.769], [-4.532, 9.256, 10.858], [-3.16, 11.848, 11.741], [-4.424, 5.726, 11.855], [-1.424, 5.601, 11.869], [1.369, 5.614, 11.929], [-0.694, 1.535, 12.042], [-3.98, 7.607, 12.53], [-1.527, 10.826, 12.302], [2.974, 4.504, 12.354], [-0.117, 7.066, 12.47], [-2.93, 4.333, 12.326], [-0.09, 4.207, 12.473], [-1.637, 2.966, 12.959], [-1.954, 8.813, 14.074], [-6.244, 7.891, 14.166], [-4.516, 9.844, 14.966], [-1.562, 2.355, 14.745], [-5.259, 5.179, 15.111], [-0.958, 6.342, 14.964], [-3.23, 12.088, 15.07], [0.339, 4.001, 15.703], [-3.611, 7.308, 15.873], [0.371, 8.734, 15.582], [-6.229, 7.788, 16.894], [1.656, 6.261, 16.312], [-2.639, 4.74, 16.501], [-2.23, 9.686, 16.842], [-1.431, 2.232, 17.458], [-1.274, 7.011, 17.629], [-5.056, 5.488, 18.024], [-4.948, 10.1, 17.827], [-3.712, 7.743, 18.903], [-3.242, 12.14, 18.736], [-0.104, 4.43, 18.427], [0.503, 8.98, 18.411], [-6.442, 8.253, 19.695], [1.609, 6.401, 19.169], [-2.641, 5.059, 19.506], [-1.976, 9.745, 19.762], [-0.944, 7.136, 20.38], [-5.257, 5.952, 20.918], [-4.771, 10.311, 20.687], [-1.612, 2.419, 20.313]]}}, {"contact_face": "(210)", "contact_strains_percent": [4.1, -2.2], "area_angstrom2": 74.5, "formula": "Ag24Ga65Mg30O104", "electron_barrier_eV": -0.01, "hole_barrier_eV": 4.2, "interface_energy_J_per_m2": -1.84, "rough_electron_barriers_at_the_semiconductors_upper_and_lower_faces_from_the_field_in_its_middle_eV": [-0.09, 0.07], "k_mesh": [4, 4, 1], "largest_force_eV_per_angstrom": 0.064, "relaxation_settled": true, "thickest_mixed_layer_angstrom": 2.3, "contact_atoms": 54, "contact_atoms_over_3.6_angstrom_from_the_semiconductors": 25, "structure_from_the_learned_potential": {"lattice_angstrom": [[4.557, 6.128, 0.0], [-7.596, 6.128, 0.0], [-0.091, 2.931, 37.232]], "species": ["Mg", "Mg", "Mg", "Ag", "Ag", "Ag", "Ag", "Ga", "Ag", "Ag", "Mg", "Mg", "Mg", "Mg", "Mg", "Mg", "Mg", "O", "O", "O", "O", "O", "O", "O", "O", "O", "Ga", "Ga", "O", "Ga", "Ga", "O", "O", "Ga", "Ga", "Ga", "Ga", "O", "O", "O", "O", "O", "O", "O", "O", "Ga", "Ga", "Ga", "Ga", "O", "O", "O", "O", "Ga", "Ga", "Ga", "Ga", "O", "O", "O", "O", "O", "O", "O", "O", "Ga", "Ga", "Ga", "Ga", "O", "O", "O", "O", "Ga", "Ga", "Ga", "Ga", "O", "O", "O", "O", "O", "O", "O", "O", "Ga", "Ga", "Ga", "Ga", "O", "O", "O", "O", "Ga", "Ga", "Ga", "Ga", "O", "O", "O", "O", "O", "O", "O", "O", "Ga", "Ga", "Ga", "Ga", "O", "O", "O", "O", "Ga", "Ga", "Ga", "Ga", "O", "O", "O", "O", "O", "O", "O", "O", "Ga", "Ga", "Ga", "Ga", "O", "O", "O", "O", "Ga", "Ga", "Ga", "Ga", "O", "O", "O", "O", "O", "O", "O", "O", "Ga", "Ga", "Ga", "Ga", "O", "O", "O", "O", "Ga", "Ga", "Ga", "Ga", "O", "O", "O", "O", "O", "O", "O", "O", "Ga", "Ga", "Ga", "Ga", "O", "O", "Ga", "Ga", "Ga", "O", "O", "Ga", "O", "O", "O", "O", "O", "O", "O", "O", "Mg", "Mg", "Mg", "Mg", "Mg", "Mg", "Mg", "Ag", "Ag", "Ag", "Mg", "Ag", "Ag", "Ag", "Mg", "Mg", "Mg", "Ag", "Ag", "Ag", "Mg", "Mg", "Mg", "Ag", "Ag", "Ag", "Mg", "Mg", "Mg", "Ag", "Ag", "Ag", "Mg", "Mg", "Mg", "Ag", "Ag", "Ag"], "cartesian_positions_angstrom": [[-1.344, 2.442, -15.667], [-3.777, 4.427, -15.575], [-6.104, 6.507, -15.586], [-1.194, 5.214, -14.933], [1.182, 3.285, -14.904], [-3.632, 9.901, -14.52], [-3.584, 7.046, -14.441], [-0.892, 7.902, -14.424], [1.431, 6.243, -14.338], [-0.454, 0.647, -13.832], [-5.845, 7.886, -12.428], [-6.095, 4.948, -12.393], [1.529, 8.369, -12.376], [-3.047, 5.144, -12.371], [-0.017, 4.823, -12.302], [2.972, 4.898, -12.168], [-2.291, 7.994, -12.061], [-4.48, 3.857, -11.928], [-1.672, 3.777, -11.893], [1.498, 3.64, -11.761], [-2.996, 9.886, -11.754], [-6.022, 6.379, -10.924], [-2.976, 6.412, -10.871], [-0.011, 6.083, -10.752], [3.026, 6.131, -10.685], [1.473, 8.36, -10.173], [-0.014, 9.477, -10.139], [-1.547, 3.297, -10.102], [-1.519, 8.416, -10.08], [1.475, 3.289, -9.941], [-3.059, 9.474, -9.933], [-0.05, 2.292, -9.871], [-4.56, 8.451, -9.866], [-0.011, 0.407, -9.61], [-4.535, 6.549, -9.603], [1.498, 6.464, -9.58], [-1.477, 6.478, -9.56], [-4.548, 4.698, -8.916], [-1.574, 4.636, -8.85], [-2.987, 10.859, -8.794], [1.502, 4.656, -8.75], [-6.056, 6.75, -8.185], [-3.022, 6.736, -8.18], [-0.018, 6.728, -8.161], [3.009, 6.736, -8.132], [-3.034, 4.851, -7.423], [-6.075, 4.889, -7.395], [0.001, 4.852, -7.368], [3.031, 4.901, -7.352], [-1.524, 9.064, -7.247], [-3.05, 2.917, -7.254], [-4.546, 9.084, -7.162], [0.003, 2.932, -7.15], [-0.009, 8.071, -6.829], [-1.527, 1.94, -6.817], [-3.034, 8.064, -6.822], [-6.066, 8.067, -6.817], [-3.028, 11.366, -6.26], [-4.548, 5.192, -6.292], [1.507, 5.247, -6.248], [-1.529, 5.204, -6.279], [-0.006, 7.63, -5.067], [-1.525, 1.496, -5.054], [-3.034, 7.611, -5.062], [-6.071, 7.604, -5.058], [-3.038, 10.878, -4.484], [-4.557, 4.751, -4.484], [1.519, 4.751, -4.484], [-1.519, 4.751, -4.484], [0.0, 3.757, -4.196], [-4.557, 9.885, -4.196], [-3.038, 3.757, -4.196], [-1.519, 9.885, -4.196], [0.0, 1.848, -3.866], [-4.557, 7.976, -3.866], [1.519, 7.976, -3.866], [-1.519, 7.976, -3.866], [-3.038, 12.213, -3.178], [-4.557, 6.085, -3.178], [1.519, 6.085, -3.178], [-1.519, 6.085, -3.178], [0.0, 8.141, -2.462], [-1.519, 2.013, -2.462], [-3.038, 8.141, -2.462], [-6.076, 8.141, -2.462], [0.0, 6.251, -1.775], [3.038, 6.251, -1.775], [-3.038, 6.251, -1.775], [-6.076, 6.251, -1.775], [0.0, 4.341, -1.445], [3.038, 4.341, -1.445], [-3.038, 4.341, -1.445], [-1.519, 10.469, -1.445], [0.0, 9.476, -1.156], [-1.519, 3.348, -1.156], [-3.038, 9.476, -1.156], [1.519, 3.348, -1.156], [0.0, 0.476, -0.616], [-4.557, 6.604, -0.616], [1.519, 6.604, -0.616], [-1.519, 6.604, -0.616], [0.0, 9.008, 0.616], [-1.519, 2.88, 0.616], [-3.038, 9.008, 0.616], [1.519, 2.88, 0.616], [0.0, 0.008, 1.156], [-4.557, 6.136, 1.156], [1.519, 6.136, 1.156], [-1.519, 6.136, 1.156], [0.0, 5.143, 1.445], [3.038, 5.143, 1.445], [-3.038, 5.143, 1.445], [-6.076, 5.143, 1.445], [0.0, 3.233, 1.775], [-4.557, 9.361, 1.775], [-3.038, 3.233, 1.775], [-1.519, 9.361, 1.775], [0.0, 1.343, 2.462], [-4.557, 7.471, 2.462], [1.519, 7.471, 2.462], [-1.519, 7.471, 2.462], [0.0, 9.527, 3.178], [-1.519, 3.399, 3.178], [-3.038, 9.527, 3.178], [1.519, 3.399, 3.178], [0.0, 7.636, 3.866], [-1.519, 1.509, 3.866], [-3.038, 7.636, 3.866], [-6.076, 7.636, 3.866], [0.0, 5.727, 4.196], [3.038, 5.727, 4.196], [-3.038, 5.727, 4.196], [-6.076, 5.727, 4.196], [-4.557, 4.734, 4.484], [-1.519, 4.734, 4.484], [-3.038, 10.861, 4.484], [1.519, 4.734, 4.484], [0.004, 1.869, 5.056], [-4.552, 7.974, 5.07], [1.514, 8.014, 5.057], [-1.523, 7.998, 5.068], [-4.559, 4.302, 6.297], [-1.532, 4.272, 6.279], [-3.028, 10.391, 6.266], [1.522, 4.234, 6.25], [0.003, 1.416, 6.813], [1.511, 7.559, 6.815], [-4.547, 7.52, 6.827], [-1.518, 7.552, 6.829], [3.031, 6.546, 7.135], [-0.004, 6.539, 7.169], [-6.075, 6.559, 7.24], [-3.023, 6.55, 7.272], [3.035, 4.625, 7.348], [0.006, 4.6, 7.362], [-1.521, 10.754, 7.409], [-3.043, 4.604, 7.425], [-4.55, 8.877, 8.142], [0.019, 2.748, 8.146], [-3.055, 2.748, 8.179], [-1.532, 8.885, 8.185], [1.497, 4.819, 8.764], [-3.011, 10.947, 8.79], [-1.539, 4.749, 8.861], [-4.558, 4.815, 8.941], [1.556, 2.995, 9.531], [-3.08, 9.13, 9.553], [-1.513, 2.92, 9.596], [-0.037, 9.101, 9.636], [3.072, 7.166, 9.811], [-0.033, 7.19, 9.859], [1.524, 6.218, 9.927], [-1.524, 6.159, 9.981], [-3.029, 12.272, 10.018], [-3.048, 7.221, 10.124], [-6.069, 7.233, 10.118], [-4.57, 6.154, 10.22], [-4.559, 9.536, 10.717], [0.044, 3.173, 10.788], [-1.603, 9.295, 10.884], [-3.062, 3.051, 10.905], [1.515, 5.836, 11.739], [-1.536, 5.765, 11.826], [-2.991, 11.935, 11.844], [-4.55, 5.549, 11.932], [-2.267, 7.728, 12.077], [0.054, 4.588, 12.154], [0.7, 1.636, 12.164], [3.022, 4.637, 12.277], [-3.001, 4.474, 12.324], [-1.562, 10.65, 12.401], [1.372, 7.703, 12.482], [-1.208, 2.929, 13.963], [1.49, 3.364, 14.376], [-3.739, 7.586, 14.444], [-1.286, 5.835, 14.495], [-1.038, 8.641, 14.46], [-3.455, 10.394, 14.867], [1.51, 6.33, 15.017], [-5.46, 5.156, 15.616], [-0.379, 0.931, 15.624], [-3.152, 3.031, 15.722], [-2.94, 5.852, 16.619], [-5.467, 7.88, 16.59], [-0.408, 3.905, 16.539], [-2.777, 8.693, 17.08], [2.265, 4.597, 17.111], [-0.271, 6.745, 17.228], [-0.258, 9.584, 17.926], [-2.751, 11.535, 17.884], [2.36, 7.43, 17.908], [-4.708, 6.255, 18.647], [0.376, 2.128, 18.67], [-2.157, 4.155, 18.666], [-2.096, 7.051, 19.379], [-4.607, 9.064, 19.339], [0.473, 4.954, 19.4], [-2.07, 9.853, 20.154], [3.074, 5.738, 20.178], [0.547, 7.865, 20.118], [-4.005, 4.594, 20.682], [-6.369, 6.54, 20.79], [-1.348, 2.516, 20.774]]}, "structure_relaxed_in_r2scan": {"lattice_angstrom": [[4.557, 6.128, 0.0], [-7.596, 6.128, 0.0], [-0.146, 2.81, 37.201]], "species": ["Mg", "Mg", "Mg", "Ag", "Ag", "Ag", "Ag", "Ga", "Ag", "Ag", "Mg", "Mg", "Mg", "Mg", "Mg", "Mg", "Mg", "O", "O", "O", "O", "O", "O", "O", "O", "O", "Ga", "Ga", "O", "Ga", "Ga", "O", "O", "Ga", "Ga", "Ga", "Ga", "O", "O", "O", "O", "O", "O", "O", "O", "Ga", "Ga", "Ga", "Ga", "O", "O", "O", "O", "Ga", "Ga", "Ga", "Ga", "O", "O", "O", "O", "O", "O", "O", "O", "Ga", "Ga", "Ga", "Ga", "O", "O", "O", "O", "Ga", "Ga", "Ga", "Ga", "O", "O", "O", "O", "O", "O", "O", "O", "Ga", "Ga", "Ga", "Ga", "O", "O", "O", "O", "Ga", "Ga", "Ga", "Ga", "O", "O", "O", "O", "O", "O", "O", "O", "Ga", "Ga", "Ga", "Ga", "O", "O", "O", "O", "Ga", "Ga", "Ga", "Ga", "O", "O", "O", "O", "O", "O", "O", "O", "Ga", "Ga", "Ga", "Ga", "O", "O", "O", "O", "Ga", "Ga", "Ga", "Ga", "O", "O", "O", "O", "O", "O", "O", "O", "Ga", "Ga", "Ga", "Ga", "O", "O", "O", "O", "Ga", "Ga", "Ga", "Ga", "O", "O", "O", "O", "O", "O", "O", "O", "Ga", "Ga", "Ga", "Ga", "O", "O", "Ga", "Ga", "Ga", "O", "O", "Ga", "O", "O", "O", "O", "O", "O", "O", "O", "Mg", "Mg", "Mg", "Mg", "Mg", "Mg", "Mg", "Ag", "Ag", "Ag", "Mg", "Ag", "Ag", "Ag", "Mg", "Mg", "Mg", "Ag", "Ag", "Ag", "Mg", "Mg", "Mg", "Ag", "Ag", "Ag", "Mg", "Mg", "Mg", "Ag", "Ag", "Ag", "Mg", "Mg", "Mg", "Ag", "Ag", "Ag"], "cartesian_positions_angstrom": [[-1.375, 2.453, -15.649], [-3.762, 4.507, -15.606], [-6.108, 6.537, -15.588], [-1.192, 5.185, -14.959], [1.128, 3.294, -14.977], [-3.732, 9.951, -14.55], [-3.565, 7.115, -14.455], [-0.865, 7.832, -14.356], [1.414, 6.21, -14.329], [-0.48, 0.614, -13.856], [-5.91, 7.919, -12.568], [-6.103, 4.969, -12.448], [1.56, 8.469, -12.541], [-3.04, 5.204, -12.421], [-0.001, 4.826, -12.334], [2.992, 4.904, -12.176], [-2.361, 8.036, -12.1], [-4.467, 3.914, -11.925], [-1.674, 3.833, -11.871], [1.516, 3.635, -11.749], [-2.973, 9.924, -11.7], [-6.023, 6.392, -10.887], [-2.971, 6.414, -10.837], [0.004, 6.021, -10.7], [3.042, 6.076, -10.63], [1.486, 8.355, -10.17], [0.003, 9.476, -10.179], [-1.544, 3.3, -10.12], [-1.501, 8.414, -10.053], [1.492, 3.279, -9.954], [-3.036, 9.48, -9.918], [-0.05, 2.3, -9.821], [-4.538, 8.46, -9.779], [0.017, 0.405, -9.639], [-4.527, 6.549, -9.633], [1.509, 6.462, -9.595], [-1.467, 6.475, -9.579], [-4.545, 4.686, -8.903], [-1.569, 4.624, -8.821], [-2.983, 10.853, -8.749], [1.509, 4.634, -8.721], [-6.05, 6.745, -8.147], [-3.018, 6.726, -8.146], [-0.02, 6.722, -8.135], [3.0, 6.734, -8.1], [-3.034, 4.855, -7.439], [-6.072, 4.896, -7.401], [0.0, 4.853, -7.386], [3.03, 4.907, -7.364], [-1.525, 9.069, -7.179], [-3.052, 2.925, -7.189], [-4.544, 9.093, -7.075], [0.002, 2.939, -7.079], [-0.01, 8.065, -6.832], [-1.526, 1.94, -6.817], [-3.037, 8.057, -6.822], [-6.065, 8.068, -6.818], [-3.028, 11.373, -6.237], [-4.546, 5.192, -6.274], [1.504, 5.25, -6.228], [-1.528, 5.202, -6.261], [-0.005, 7.643, -5.042], [-1.526, 1.511, -5.028], [-3.033, 7.62, -5.036], [-6.071, 7.618, -5.032], [-3.038, 10.878, -4.484], [-4.557, 4.751, -4.484], [1.519, 4.751, -4.484], [-1.519, 4.751, -4.484], [0.0, 3.757, -4.196], [-4.557, 9.885, -4.196], [-3.038, 3.757, -4.196], [-1.519, 9.885, -4.196], [0.0, 1.848, -3.866], [-4.557, 7.976, -3.866], [1.519, 7.976, -3.866], [-1.519, 7.976, -3.866], [-3.038, 12.213, -3.178], [-4.557, 6.085, -3.178], [1.519, 6.085, -3.178], [-1.519, 6.085, -3.178], [0.0, 8.141, -2.462], [-1.519, 2.013, -2.462], [-3.038, 8.141, -2.462], [-6.076, 8.141, -2.462], [0.0, 6.251, -1.775], [3.038, 6.251, -1.775], [-3.038, 6.251, -1.775], [-6.076, 6.251, -1.775], [0.0, 4.341, -1.445], [3.038, 4.341, -1.445], [-3.038, 4.341, -1.445], [-1.519, 10.469, -1.445], [0.0, 9.476, -1.156], [-1.519, 3.348, -1.156], [-3.038, 9.476, -1.156], [1.519, 3.348, -1.156], [0.0, 0.476, -0.616], [-4.557, 6.604, -0.616], [1.519, 6.604, -0.616], [-1.519, 6.604, -0.616], [0.0, 9.008, 0.616], [-1.519, 2.88, 0.616], [-3.038, 9.008, 0.616], [1.519, 2.88, 0.616], [0.0, 0.008, 1.156], [-4.557, 6.136, 1.156], [1.519, 6.136, 1.156], [-1.519, 6.136, 1.156], [0.0, 5.143, 1.445], [3.038, 5.143, 1.445], [-3.038, 5.143, 1.445], [-6.076, 5.143, 1.445], [0.0, 3.233, 1.775], [-4.557, 9.361, 1.775], [-3.038, 3.233, 1.775], [-1.519, 9.361, 1.775], [0.0, 1.343, 2.462], [-4.557, 7.471, 2.462], [1.519, 7.471, 2.462], [-1.519, 7.471, 2.462], [0.0, 9.527, 3.178], [-1.519, 3.399, 3.178], [-3.038, 9.527, 3.178], [1.519, 3.399, 3.178], [0.0, 7.636, 3.866], [-1.519, 1.509, 3.866], [-3.038, 7.636, 3.866], [-6.076, 7.636, 3.866], [0.0, 5.727, 4.196], [3.038, 5.727, 4.196], [-3.038, 5.727, 4.196], [-6.076, 5.727, 4.196], [-4.557, 4.734, 4.484], [-1.519, 4.734, 4.484], [-3.038, 10.861, 4.484], [1.519, 4.734, 4.484], [0.005, 1.856, 5.032], [-4.552, 7.966, 5.044], [1.515, 8.0, 5.03], [-1.524, 7.99, 5.04], [-4.558, 4.297, 6.274], [-1.528, 4.266, 6.254], [-3.028, 10.397, 6.251], [1.526, 4.24, 6.235], [0.003, 1.424, 6.819], [1.512, 7.562, 6.817], [-4.548, 7.535, 6.831], [-1.516, 7.563, 6.829], [3.034, 6.544, 7.071], [-0.005, 6.534, 7.084], [-6.072, 6.557, 7.178], [-3.025, 6.549, 7.206], [3.037, 4.628, 7.367], [0.006, 4.6, 7.374], [-1.513, 10.752, 7.421], [-3.042, 4.598, 7.426], [-4.55, 8.891, 8.123], [0.029, 2.76, 8.121], [-3.046, 2.758, 8.14], [-1.54, 8.895, 8.153], [1.501, 4.848, 8.75], [-3.003, 10.966, 8.772], [-1.537, 4.762, 8.812], [-4.559, 4.819, 8.906], [1.554, 3.014, 9.56], [-3.075, 9.142, 9.568], [-1.514, 2.935, 9.623], [-0.029, 9.11, 9.672], [3.087, 7.171, 9.767], [-0.031, 7.195, 9.77], [1.528, 6.244, 9.951], [-1.525, 6.174, 9.949], [-3.019, 12.281, 10.032], [-3.055, 7.234, 10.079], [-6.064, 7.244, 10.091], [-4.568, 6.163, 10.217], [-4.554, 9.588, 10.684], [0.04, 3.213, 10.765], [-1.596, 9.289, 10.862], [-3.046, 3.059, 10.867], [1.518, 5.862, 11.739], [-1.54, 5.754, 11.745], [-2.975, 11.915, 11.831], [-4.533, 5.5, 11.886], [-2.246, 7.69, 12.104], [0.053, 4.614, 12.194], [0.646, 1.618, 12.265], [3.02, 4.642, 12.316], [-2.974, 4.462, 12.354], [-1.54, 10.637, 12.448], [1.418, 7.676, 12.65], [-1.171, 2.99, 13.981], [1.548, 3.321, 14.364], [-3.748, 7.583, 14.462], [-1.271, 5.811, 14.589], [-1.071, 8.636, 14.482], [-3.447, 10.429, 14.912], [1.526, 6.232, 15.086], [-5.461, 5.155, 15.651], [-0.372, 0.943, 15.609], [-3.165, 3.008, 15.698], [-2.965, 5.843, 16.658], [-5.465, 7.872, 16.624], [-0.377, 3.873, 16.578], [-2.772, 8.684, 17.107], [2.282, 4.561, 17.15], [-0.26, 6.727, 17.257], [-0.273, 9.579, 17.91], [-2.744, 11.514, 17.892], [2.384, 7.422, 17.847], [-4.748, 6.22, 18.679], [0.367, 2.064, 18.7], [-2.191, 4.114, 18.65], [-2.112, 6.995, 19.366], [-4.624, 9.015, 19.346], [0.418, 4.896, 19.41], [-2.107, 9.794, 20.12], [3.032, 5.694, 20.12], [0.519, 7.843, 20.069], [-4.052, 4.548, 20.699], [-6.408, 6.46, 20.868], [-1.414, 2.457, 20.711]]}}], "notes_on_the_results": {"notes": ["in cells 1, 2 and 3 one or more of the contact's atoms have at least four O neighbours, as in their oxide, which the mixed layer's thickness can miss; the barrier is that of this reacted interface", "in cells 1, 2, 3 and 4 the two interfaces together hold much more O than the semiconductor's formula gives, as the search could add and remove atoms; a real contact with less O to draw on could have another barrier", "at electron barriers under 0.31 eV the Fermi level is inside r²SCAN's own conduction band, whose electrons may hold the barrier up", "in 3 of its 4 cells the two crystals have mixed, so the interface isn't abrupt: the barrier there is that of the mixed layer found, and not of the contact's own crystal and face, and the interface energy includes the heat of that reaction, as far as this thin cell and short search let it go", "the search could add or remove atoms at the chemical potentials given, as if from a reservoir, and the interface energy includes what that gained; had the two crystals been their only source, with pure elements left over, the same cells would give −0.68 J/m², or less if those elements reacted in turn", "the valence edge is the highest level on the k-mesh, without spin–orbit coupling, so the gap and the hole barrier may be a little over this method's converged values"]}, "run_times": ["structure search with the learned potential PET-MAD, 4 runs (221 to 224 atoms): 719 to 998 s each on 16 vCPUs (AMD EPYC, Intel Xeon).", "r²SCAN relaxation, 4 runs (221 to 224 atoms): 441 to 604 s each on 16 vCPUs (Intel Xeon).", "r²SCAN single point (224 atoms): 9,761 s on 16 vCPUs (Intel Xeon).", "r²SCAN single point, 3 runs (221 to 224 atoms): 539 to 711 s each on 16 vCPUs (Intel Xeon)."]}